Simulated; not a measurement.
{"formula": "Na2AgBiBr6", "space_group": "R3", "property": "Bader charges", "method": {"name": "r²SCAN+rVV10, with Bader's analysis of the density", "program": "our DFT code", "known_error": "In our tests on over 100 crystals, our DFT code's and VASP's mean charges of an element differed by 0.01 e in the median, and by about 0.3 e at most, in perchlorates, where our DFT code's match a calculation with all the electrons."}, "notes": ["A Bader charge is not an oxidation state: in a salt it's usually smaller, and in an alloy it also counts how the atoms share the space.", "Our own script averages the atoms' charges, and gives any maximum of the density on a bond between two like atoms of a non-metal or metalloid to those atoms.", "The values leave out spin–orbit coupling.", "The remaining notes are on the crystal's structure and ground state.", "r²SCAN+rVV10 puts Cu's and Ag's filled d levels too high, so such a compound's gap is typically 1 to 2 eV too narrow, and can close.", "With spin–orbit coupling a gap in r²SCAN+rVV10 is usually too narrow, so it needn't be nearer the real one than the gap without."], "values": {"mean_charges_e": {"Na": 0.87, "Ag": 0.56, "Bi": 1.51, "Br": -0.64}, "mean_basin_volumes_Å3": {"Na": 9.6, "Ag": 20.3, "Bi": 22.2, "Br": 38.9}}, "structure": {"cell": {"a": 7.255, "c": 19.633}, "sites": [["Na", "3a", 0, 0, 0], ["Na", "3a", 0, 0, 0.4941], ["Ag", "3a", 0, 0, 0.1945], ["Bi", "3a", 0, 0, 0.6874], ["Br", "9b", 0.0253, 0.6746, 0.2624], ["Br", "9b", 0.0343, 0.3482, 0.7654]], "relaxed_in": "r²SCAN+rVV10", "starting_structure": "a calculated one from the Alexandria database"}, "ground_state": {"method": "r²SCAN+rVV10", "program": "our DFT code", "energy_above_hull_meV_per_atom": 15, "magnetic_order": "none"}, "run_times": {"this_property": ["Our DFT code, r²SCAN+rVV10 single point with Bader charges (10 atoms, 5×5×5 k-mesh): 49 s on 4 vCPUs (Intel Xeon)."]}}